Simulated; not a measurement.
{"material": "amorphous Si₆₆Ti₂₅Sr₉ oxide", "nominal_atomic_percent": {"O": 65.64, "Si": 22.68, "Sr": 3.09, "Ti": 8.59}, "how_its_cells_were_made": "The learned potential PET-MAD-S 1.6 cooled 6 melts of about 100 atoms (starting temperature 3800 to 4300 K) at 83 to 94 K/ps, with its pressure corrected to DFT's, to 45% of their starting temperature, and then to 300 K in a few ps. VASP, in r²SCAN+rVV10 without spin, then relaxed each glass's atoms and volume at 0 K. Springs kept the hot anions from pairing. So fast a quench leaves more disorder than a real glass has, and the composition may really crystallise or unmix.", "cell": "Number 4 of 6. One cell's values scatter about the glass's.", "atoms_in_the_cell": {"O": 67, "Si": 23, "Sr": 3, "Ti": 9}, "structure": {"method": "A learned potential's quench, last relaxed in r²SCAN+rVV10 by our DFT code.", "cubic_cell_side_angstrom": 11.131, "positions_angstrom": {"O": [[8.61, 9.69, 7.5], [4.12, 10.52, 6.8], [3.19, 0.25, 10.7], [0.08, 9.19, 1.82], [7.4, 3.3, 6.62], [10.83, 11.13, 3.56], [6.6, 8.71, 4.05], [6.54, 3.84, 3.03], [9.67, 8.87, 9.96], [7.78, 4.5, 10.93], [2.86, 4.46, 10.63], [0.44, 3.74, 8.74], [10.25, 0.47, 1.06], [8.34, 0.22, 4.53], [7.11, 2.24, 0.89], [10.08, 2.29, 4.68], [0.05, 4.52, 3.72], [5.48, 10.86, 0.65], [0.67, 4.05, 1.18], [10.65, 0.08, 9.54], [8.25, 0.12, 10.52], [6.13, 8.94, 7.35], [2.47, 1.52, 6.58], [9.68, 9.12, 5.23], [6.56, 0.46, 7.02], [4.81, 6.32, 11.1], [3.78, 3.35, 4.62], [8.94, 6.74, 0.04], [2.62, 7.31, 0.86], [6.44, 5.41, 7.38], [0.5, 5.86, 10.39], [7.89, 5.33, 4.56], [5.52, 6.3, 3.83], [1.49, 2.28, 3.93], [4.77, 2.81, 7.06], [5.19, 1.81, 2.73], [1.08, 8.95, 10.04], [7.24, 6.08, 1.94], [0.61, 6.0, 7.34], [8.11, 7.18, 6.52], [1.6, 0.13, 1.61], [7.07, 2.63, 9.28], [5.06, 3.85, 0.87], [3.75, 0.58, 4.48], [3.01, 2.18, 1.56], [5.24, 10.65, 9.15], [2.65, 6.82, 8.93], [1.29, 2.04, 10.72], [8.06, 10.29, 2.27], [9.58, 4.61, 7.1], [11.11, 9.34, 7.7], [9.36, 2.34, 10.48], [5.02, 8.11, 1.95], [5.12, 4.51, 9.37], [4.26, 8.82, 10.64], [10.29, 0.26, 6.25], [7.61, 7.63, 8.98], [2.62, 7.48, 6.45], [9.4, 4.71, 1.8], [7.28, 8.76, 0.1], [3.03, 4.95, 7.09], [3.92, 8.42, 4.24], [0.11, 6.54, 2.03], [0.84, 7.97, 4.04], [1.9, 10.18, 5.53], [9.31, 8.0, 3.07], [0.76, 3.66, 6.1]], "Si": [[2.19, 6.28, 7.45], [10.95, 4.95, 2.18], [0.33, 3.17, 4.57], [0.03, 4.48, 7.38], [9.88, 0.68, 4.68], [4.5, 10.45, 10.57], [10.95, 9.59, 9.31], [7.67, 8.36, 7.5], [5.28, 7.9, 3.54], [8.4, 8.0, 10.36], [10.91, 7.91, 2.8], [5.55, 10.51, 7.56], [8.35, 5.53, 0.91], [10.0, 9.81, 6.61], [6.81, 5.41, 3.36], [9.73, 0.75, 10.72], [3.03, 0.17, 5.89], [5.93, 2.9, 1.84], [0.13, 10.78, 2.04], [2.27, 1.18, 0.54], [4.17, 7.66, 0.67], [4.44, 4.72, 10.8], [7.81, 2.9, 10.69]], "Sr": [[6.26, 1.76, 4.97], [8.61, 1.43, 7.79], [5.09, 6.98, 8.64]], "Ti": [[1.59, 7.2, 10.44], [1.13, 3.92, 10.53], [8.32, 9.35, 3.84], [3.17, 3.24, 6.31], [6.1, 3.66, 7.95], [3.28, 2.01, 3.37], [8.0, 5.25, 6.37], [7.25, 10.45, 0.72], [2.28, 8.49, 5.0]]}}, "density": {"method": "The volume that VASP's r²SCAN+rVV10 gave after the learned potential's quench.", "known_error": "It was 4% from the measured density (root mean square) in 45 oxide glasses and dense films.", "g_per_cm3": 2.9}, "thermal_conductivity": {"method": "Calculated by the harmonic theory of Allen and Feldman, in r²SCAN+rVV10 without spin, by our plane-wave PAW DFT code. That relaxed the cell's atoms again at its volume, to 0.003 eV/Å, and found its force constants by perturbation theory, at 500 eV and Γ. They were interpolated to 4×4×4 wavevectors, with the long-ranged forces of the Born charges. A mode's diffusivity sums its couplings to the others by the heat flux, and we gave that sum's delta function a Gaussian's standard deviation of 1.4 meV, which is four spacings of the lower half of the modes. The modes have Bose–Einstein statistics, and the structure is frozen at every temperature. Anharmonicity, the long free paths of sound waves, any electrons' heat and a film's interfaces are left out.", "known_error": "It usually reads low, and it failed its check on films. For about 55 bulk oxide glasses at room temperature, it gave a median 0.8 of the measured value, and 0.65 to 1.1 for eight in ten. About a quarter of those were measured as diffusivities, which we multiplied by our own heat capacities. For 19 oxide and nitride films the median was 0.8 too, but that range was 0.5 to 1.6, and it predicted the changes between one laboratory's films no better than assuming none. In–Zn and In–Ga–Zn oxides read 0.45 to 0.75, and no oxide of Hf or Zr could be checked. Other temperatures are nearly unchecked, and the cold values can be much lower still, as Si₃N₄'s was at 100 K.", "at_300_k_w_per_m_k": 0.912, "along_x_y_and_z_at_300_k_w_per_m_k": [0.84, 0.897, 0.998], "by_temperature_w_per_m_k": {"100 K": 0.462, "150 K": 0.64, "200 K": 0.761, "250 K": 0.847, "300 K": 0.912, "400 K": 1.0, "500 K": 1.06, "600 K": 1.09}}, "dielectric_response": {"method": "Perturbation theory in r²SCAN+rVV10 by our DFT code, on a shifted 2×2×2 mesh, with the ions' part from the harmonic modes at Γ. One soft mode can dominate that part in a cell.", "known_error": "These weren't themselves checked against measurements. In 356 oxide cells both constants were a median 2% above those of a method in VASP, whose static constant erred by about 25% against measured oxides. That one was 1.6 to 1.8 times too high for five of nine films with much La or Zr, and only 0.4 to 0.6 of the four highest measured constants, those of Nb₂O₅, SrTa₂O₆, LaLuO₃ and a bismuth borate.", "electronic_dielectric_constant": 2.88, "static_dielectric_constant": 7.32, "mean_born_charges_e": {"O": -1.89, "Si": 3.52, "Sr": 2.49, "Ti": 4.21}}, "run_times": ["r²SCAN+rVV10 relaxation, perturbation theory with a field and Allen–Feldman sums in our DFT code (102 atoms): 475 s on 16 vCPUs (AMD EPYC)."]}